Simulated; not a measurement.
{"formula": "Cs2CoPd2S4", "space_group": "Fmmm", "property": "magnetic ground state among collinear orders", "method": {"name": "r²SCAN+rVV10", "program": "dft", "known_error": "On insulators without a U in our tests, it told rightly whether a magnet has a net moment or is an antiferromagnet in 124 of 135, missed measured ordered moments by 0.4 μB on average, and gave an order to 9 of 22 that really have none. Its competing phases and elements may have used any of our builds. Put on one zero, their energies agreed within 0.13 meV per atom in nine of ten, but about one magnetic run in fifty ended in another state."}, "notes": ["The moments are spins alone, and a site's is that within a sphere whose radius is about 0.4 of its atom's shortest bond.", "r²SCAN's large moments can open a gap in a chalcogenide or pnictide of Fe, Co or Ni that is really a metal, as FeSe is, though a real gap may also be over twice as wide."], "caution": "Some of these results are doubtful; see the notes after them.", "structure": {"cell": {"a": 6.29, "b": 10.192, "c": 14.27}, "sites": [["Cs", "8i", 0, 0, 0.3366], ["Co", "4a", 0, 0, 0], ["Pd", "8e", 0.25, 0.25, 0], ["S", "16m", 0, 0.1607, 0.1052]], "relaxed_in": "r²SCAN+rVV10", "starting_structure": "a calculated one, made by putting other elements into a structure from the Materials Project or the Crystallography Open Database and relaxing it with the learned potential PET-OMat"}, "values": {"magnetic_order": "antiferromagnetic", "kind_of_order_is_decided_in_this_method": true, "net_moment_μB_per_formula_unit": 0.0, "site_moments_μB": {"Co": [1.07, -1.07]}, "list_of_orders": [{"order": "spins opposed in all of the Co–Co pairs at 5.98 Å and none at 7.80 Å", "energy_meV_per_magnetic_atom": -3.0}, {"order": "spins opposed in all of the Co–Co pairs at 5.98 Å and half at 7.80 Å", "energy_meV_per_magnetic_atom": -2.9}, {"order": "spins opposed in all of the Co–Co pairs at 5.98 Å and all at 7.80 Å", "energy_meV_per_magnetic_atom": -2.9}, {"order": "the ground state's order (spins opposed in 3/4 of the Co–Co pairs at 5.98 Å and 1/4 at 7.80 Å)", "energy_meV_per_magnetic_atom": -2.8}, {"order": "parallel spins", "energy_meV_per_magnetic_atom": 0}]}, "ground_state": {"method": "r²SCAN+rVV10", "program": "dft", "energy_above_hull_meV_per_atom": 19}, "notes_on_the_results": {"notes": ["By their coarse meshes of k-points, the list's energies can be several meV off.", "Spins are opposed in 3/4 of the Co–Co pairs at 5.99 Å and in half at 6.29 Å.", "This is the lowest state found from nine collinear starts. The list's distances and energies, per Co, are from rougher runs with fewer k-points, on the structure relaxed from parallel spins. With the two compared states relaxed and with the full k-points, this state lies 7.4 meV per Co below parallel spins. The order that is lowest in the list has no final run to set against this one, so the pattern of the opposed spins is in doubt. The list leaves out further states, from −2.7 up.", "In its magnetic order, a distortion strains the crystal by up to 1.1% and shifts atoms by up to 0.02 Å, which is averaged out in the structure that is given."]}}